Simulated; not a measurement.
{"formula": "Cs4Pm3HoS8", "space_group": "R-3m", "property": "relaxed structure and formation energy", "method": {"name": "r²SCAN+rVV10", "program": "our DFT code"}, "notes": ["A learned potential took the relaxation's first steps, and DFT finished it. No distortion of lower symmetry was looked for, except any that an order of spins or orbitals brings, so the crystal may be unstable against one.", "The hull is built from a list of measured and predicted phases of these elements, in the same method. Most of those were relaxed by a learned potential and then loosely by DFT, which in a few left the potential's cell as it was.", "The density takes Pm's mass number as 145.", "A label such as Cs1 counts that element's sites, in the structure's order.", "The formation energy is relative to bcc Cs, double hcp Pm, hcp Ho (taken without spin, though weak 5d moments would lower that metal by about 20 meV per atom in r²SCAN with 4f frozen) and orthorhombic S₈.", "Our list of phases has no other structure of this formula, so none was compared.", "Pm and Ho are calculated as trivalent, with their 4f electrons held in the core, so those moments and levels are left out. Their PAW files are pslibrary's, regenerated with an added f projector that was set by agreement with VASP.", "Holding 4f in the core leaves false steps in formation energy from one lanthanide to the next. The energy above the hull mostly cancels these steps. A frozen 4f shell overstates the lanthanides' contraction. In our r²SCAN tests against measured cells, insulators' volumes were typically 2% too large with Pr or Nd and 1 to 2% too small with Dy to Tm, against 0.5% too large with Y, La or Lu.", "Promethium has no stable isotope, so this crystal is radioactive.", "The gap in r²SCAN+rVV10 is usually too narrow, but the 4f levels that are left out, above all Pr's and Tb's, can really lie inside a wide gap, and make the real one narrower still."], "caution": "Some of these results are doubtful; see the notes after them.", "values": {"formation_energy_eV_per_atom": -2.15, "energy_above_hull_meV_per_atom": 6, "band_gap_eV": 2.38, "density_g_per_cm3": 4.83, "volume_Å3_per_atom": 29.83, "magnetic_order_without_4f_moments": "none", "dimensions_of_bonding": 3, "is_polar": false, "nearest_neighbours_Å": {"Ho–S": 2.77, "Pm–S": 2.83, "Cs–S": 3.46}, "neighbours": {"Cs1": "6 S at 3.52 Å", "Cs2": "6 S at 3.46 Å", "Pm": "6 S (2 at 2.83 and 4 at 2.84 Å) [PmS₆ octahedron, angles 84 to 96°]", "Ho": "6 S at 2.77 Å [HoS₆ octahedron, angles 86 to 94°]", "S1": "3 Pm at 2.83 Å and 3 Cs at 3.46 Å", "S2": "1 Ho at 2.77 Å, 2 Pm at 2.84 Å and 3 Cs (2 at 3.46 and 1 at 3.52 Å)"}, "lowest_mixture_of_other_formulas": [{"formula": "CsPmS2", "space_group": "P6_3/mmc", "share_of_atoms": 0.75, "formation_energy_eV_per_atom": -2.147, "structure_is_by_analogy": true}, {"formula": "CsHoS2", "space_group": "P6_3/mmc", "share_of_atoms": 0.25, "formation_energy_eV_per_atom": -2.181, "structure_is_from": "the Materials Project"}], "energy_above_that_mixture_meV_per_atom": 6}, "structure": {"cell": {"a": 8.278, "c": 24.13}, "sites": [["Cs", "3a", 0, 0, 0], ["Cs", "9e", 0.5, 0, 0], ["Pm", "9d", 0.5, 0, 0.5], ["Ho", "3b", 0, 0, 0.5], ["S", "6c", 0, 0, 0.2294], ["S", "18h", 0.1629, 0.8371, 0.5618]], "relaxed_in": "r²SCAN+rVV10", "before_relaxation": {"source": "a calculated one from the Alexandria database", "space_group": "R-3m", "cell": {"a": 8.374, "c": 24.259}, "sites": [["Cs", "3a", 0, 0, 0], ["Cs", "9e", 0.5, 0, 0], ["Pm", "9d", 0.5, 0, 0.5], ["Ho", "3b", 0, 0, 0.5], ["S", "6c", 0, 0, 0.2288], ["S", "18h", 0.1632, 0.8368, 0.5612]]}}, "notes_on_the_results": {"notes": ["Through its 6 S, Pm shares edges with 4 Pm and 2 Ho. Through its 6 S, Ho shares edges with 6 Pm. That count leaves out Cs.", "No moments survive from a start with parallel spins.", "Whether the band gap is direct is left open, since the calculated cell is nearly 4 copies of a smaller one, whose bands it folds together."], "on_the_method": {"known_error": "On compounds with a large volume per atom in our tests, it missed measured formation enthalpies by 0.06 eV per atom and volumes by 1.7% on average. Its competing phases and elements may have used any of our builds. Put on one zero, their energies agreed within 0.13 meV per atom in nine of ten, but about one magnetic run in fifty ended in another state."}}, "run_times": {"relaxation_and_ground_state": ["The learned potential PET-OMat, first guess at the structure, which DFT may not use (16 atoms): 11 s on 4 vCPUs (AMD EPYC).", "Our DFT code, r²SCAN+rVV10 single point (16 atoms, 25 k-points, spin-polarised): 19 s on 4 vCPUs (Intel Xeon).", "Our DFT code, r²SCAN+rVV10 single point (16 atoms, 108 k-points): 14 s on 16 vCPUs (Intel Xeon).", "Our DFT code, r²SCAN+rVV10 relaxation (16 atoms, 25 k-points, 4 steps): 13 s on 16 vCPUs (Intel Xeon).", "Our DFT code, r²SCAN+rVV10 single point with band energies (16 atoms, 25 k-points, bands at 28 k-points): 6 s on 16 vCPUs (AMD EPYC).", "Our DFT code, r²SCAN+rVV10 single point with band energies (16 atoms, 25 k-points, bands at 3 k-points): 5 s on 4 vCPUs (AMD EPYC).", "Together these used 11 vCPU-minutes."]}}